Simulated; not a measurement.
{"formula": "Ag2VO2(AsO4)", "space_group": "P-1", "property": "relaxed structure and formation energy", "method": {"name": "r²SCAN", "program": "dft", "known_error": "On oxides and halides in our tests, it missed measured formation enthalpies by 0.07 eV per atom and volumes by 1% on average. Its competing phases and elements may have used any of our builds. Put on one zero, their energies agreed within 0.13 meV per atom in nine of ten, but about one magnetic run in fifty ended in another state."}, "notes": ["A learned potential took the relaxation's first steps, and DFT finished it. No distortion of lower symmetry was looked for, except any that an order of spins or orbitals brings, so the crystal may be unstable against one.", "The hull is built from a list of measured and predicted phases of these elements, in the same method. Most of those were relaxed by a learned potential and then loosely by DFT, which in a few left the potential's cell as it was.", "In our tests the cohesive energies of 22 transition metals missed by 0.4 eV per atom on average, and a compound carries its elements' errors in proportion.", "A label such as Ag1 counts that element's sites, in the structure's order.", "A crystal with this formula and space group has been made, but this one began from another, predicted structure, and needn't have the same arrangement of atoms.", "The formation energy is relative to fcc Ag, bcc V, black As (not its usual form) and O₂ molecules.", "Our list of phases has no other structure of this formula, so none was compared.", "r²SCAN puts Cu's and Ag's filled d levels too high, so such a compound's gap is typically 0.8 to 1.5 eV too narrow, and can close."], "values": {"formation_energy_eV_per_atom": -1.422, "energy_above_hull_meV_per_atom": 1, "cohesive_energy_eV_per_atom": 4.45, "band_gap_eV": 1.7, "gap_is_direct": false, "least_direct_gap_eV": 1.73, "density_g_per_cm3": 5.56, "volume_Å3_per_atom": 13.07, "magnetic_order": "none", "dimensions_of_bonding": 3, "is_polar": false, "nearest_neighbours_Å": {"V–O": 1.62, "As–O": 1.68, "Ag–O": 2.22}, "neighbours": {"Ag1": "5 O (2 at 2.22 to 2.23 and 3 at 2.59 to 2.73 Å, the nearest two 161° apart) and 1 Ag at 3.06 Å [2 more O at 3.07 to 3.09 Å]", "Ag2": "6 O at 2.22 to 2.90 Å and 2 Ag at 3.06 and 3.13 Å", "V": "6 O (2 at 1.62 to 1.70 and 4 at 1.93 to 2.28 Å, the nearest two 104° apart) [VO₆ octahedron, uneven bonds, angles 75 to 104°]", "As": "4 O (1 at 1.68, 2 at 1.69 and 1 at 1.70 Å) [AsO₄ tetrahedron, angles 105 to 112°]", "O1": "1 As at 1.68 Å and 3 Ag (2 at 2.22 and 1 at 2.73 Å)", "O2": "1 V at 1.62 Å and 2 Ag at 2.57 and 2.90 Å", "O3": "2 V at 1.70 and 2.28 Å and 2 Ag at 2.23 and 2.75 Å", "O4": "1 As at 1.70 Å, 1 V at 2.17 Å and 2 Ag at 2.30 and 2.59 Å", "O5 and O6": "1 As at 1.69 Å, 1 V at 1.93 to 1.94 Å (As–O–V 128 to 131°) and 1 Ag at 2.52 to 2.66 Å"}, "shortest_distances_of_other_pairs_Å": {"V–V": 3.06, "Ag–V": 3.43}, "lowest_mixture_of_other_formulas": [{"formula": "AgV3O8", "space_group": "P2_1/m", "share_of_atoms": 0.4, "formation_energy_eV_per_atom": -2.23, "structure_is_from": "Alexandria"}, {"formula": "AgAsO3", "space_group": "R-3", "share_of_atoms": 0.333, "formation_energy_eV_per_atom": -0.987, "structure_is_from": "the Materials Project"}, {"formula": "Ag3AsO4", "space_group": "C2/c", "share_of_atoms": 0.267, "formation_energy_eV_per_atom": -0.757, "structure_is_by_analogy": true}], "energy_above_that_mixture_meV_per_atom": 1}, "structure": {"cell": {"a": 6.376, "b": 6.423, "c": 7.098, "alpha": 64.15, "beta": 87.3, "gamma": 89.47}, "sites": [["Ag", "2i", 0.0954, 0.3133, 0.3485], ["Ag", "2i", 0.1151, 0.89, 0.2106], ["V", "2i", 0.42, 0.8804, 0.7296], ["As", "2i", 0.3503, 0.3461, 0.8094], ["O", "2i", 0.119, 0.3963, 0.6927], ["O", "2i", 0.2314, 0.7896, 0.9083], ["O", "2i", 0.2952, 0.0022, 0.5001], ["O", "2i", 0.3115, 0.2258, 0.0741], ["O", "2i", 0.4947, 0.5925, 0.7201], ["O", "2i", 0.4966, 0.1653, 0.7421]], "relaxed_in": "r²SCAN", "before_relaxation": {"source": "a calculated one from the Alexandria database", "space_group": "P-1", "cell": {"a": 6.513, "b": 6.529, "c": 7.367, "alpha": 64, "beta": 87.94, "gamma": 88.66}, "sites": [["Ag", "2i", 0.0771, 0.2842, 0.3783], ["Ag", "2i", 0.1184, 0.8847, 0.1967], ["V", "2i", 0.4267, 0.891, 0.7251], ["As", "2i", 0.3485, 0.3489, 0.8134], ["O", "2i", 0.1103, 0.4029, 0.706], ["O", "2i", 0.2329, 0.82, 0.8927], ["O", "2i", 0.3024, 0.0088, 0.4908], ["O", "2i", 0.3174, 0.2112, 0.0742], ["O", "2i", 0.4903, 0.5933, 0.7346], ["O", "2i", 0.495, 0.1844, 0.7262]]}}, "notes_on_the_results": {"notes": ["Through its 5 O, Ag1 shares a face with 1 V, edges with 2 Ag, and corners with 2 Ag (Ag–O–Ag 76 to 100°), 1 V and 4 As. Through its 6 O, Ag2 shares a face with 1 V, edges with 2 Ag, and corners with 2 Ag (Ag–O–Ag 76 to 100°), 3 V and 3 As. Through its 6 O, V shares faces with 2 Ag, an edge with 1 V, and corners with 4 Ag and 3 As. Through its 4 O, As shares corners with 7 Ag and 3 V.", "No moments survive from a start with parallel spins.", "The band gap is indirect, from a point near k = (0.35, 0.28, −0.18) to a point near k = (−0.1, 0.42, 0.19). The least direct gap lies at the zone-boundary point k = (0.5, −0.5, 0). Here k is in the reciprocal axes of the conventional cell."]}, "run_times": {"relaxation_and_ground_state": ["The learned potential PET-OMat, first guess at the structure, which DFT may not use (20 atoms): 11 s on 4 vCPUs (AMD EPYC).", "r²SCAN single point, 2 runs (20 atoms): 10 s (36 k-points, spin-polarised) and 16 s (150 k-points) on 16 vCPUs (AMD EPYC).", "r²SCAN relaxation (20 atoms, 36 k-points, 11 steps): 18 s on 16 vCPUs (AMD EPYC).", "r²SCAN single point with band energies, 3 runs (20 atoms, 36 k-points): from 8 s (bands at 45 k-points) to 16 s (bands at 156 k-points) on 16 vCPUs (AMD EPYC), summing to 36 s.", "Together these used 22 vCPU-minutes."]}}